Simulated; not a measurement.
{"formula": "NaScP2S6", "space_group": "Fdd2", "property": "electronic permittivity and Born charges", "method": {"name": "HSE06 perturbation theory, with the ions held, on the structure from r²SCAN", "program": "dft", "known_error": "In our tests of HSE06 on 19 crystals without moments, the electronic permittivity was typically 2% from the measured one, and at worst 35% too low."}, "notes": ["The indices and the reflectance, at normal incidence, hold well below the gap and above the vibrations, and the polarisability is by Clausius and Mossotti's relation. A single permittivity is a mean over directions, and the single index and the reflectance follow from the mean electronic permittivity. The principal indices are listed lowest first, and the birefringence is their spread.", "Tensors have x along a and y in the plane of a and b, and a Born tensor is that of the atom at its site's listed position, with a row for each direction of the field. An element's sites are numbered in the structure's order.", "The structure's stability wasn't tested in HSE06.", "The remaining notes are on the crystal's structure and ground state.", "The gap in r²SCAN is typically 20 to 30% too narrow, by our tests."], "structure": {"cell": {"a": 8.277, "b": 11.262, "c": 21.775}, "sites": [["Na", "8a", 0, 0, 0], ["Sc", "8a", 0, 0, 0.3351], ["P", "16b", 0.1093, 0.4421, 0.6731], ["S", "16b", -0.0024, 0.2712, 0.8489], ["S", "16b", 0.0259, 0.2356, 0.5026], ["S", "16b", 0.0258, 0.2733, 0.667]], "relaxed_in": "r²SCAN", "starting_structure": "a calculated one from the Open Quantum Materials Database"}, "values": {"electronic_permittivity": 4.04, "refractive_index": 2.01, "principal_refractive_indices": [1.88, 1.993, 2.146], "birefringence": 0.267, "reflectance_below_the_gap": 0.113, "electronic_polarisability_Å3_per_formula_unit": 30.5, "electronic_permittivity_tensor": [[3.53, 0, 0], [0, 3.97, 0], [0, 0, 4.61]], "born_charges_e": [{"site": "Na", "mean": 1.2, "tensor": [[1.15, -0.39, 0], [-0.41, 1.19, 0], [0, 0, 1.27]]}, {"site": "Sc", "mean": 3.2, "tensor": [[2.42, 1.2, 0], [0.96, 3.09, 0], [0, 0, 4.09]]}, {"site": "P", "mean": 2.01, "tensor": [[1.24, -0.27, -0.56], [-0.12, 1.95, 0.96], [0.33, 0.76, 2.83]]}, {"site": "S1", "mean": -1.33, "tensor": [[-0.93, -0.44, 0.63], [-0.39, -1.45, 0.33], [0.46, 0.31, -1.62]]}, {"site": "S2", "mean": -1.47, "tensor": [[-1.01, 0.03, -0.04], [-0.07, -0.88, -0.38], [-0.11, -0.43, -2.52]]}, {"site": "S3", "mean": -1.4, "tensor": [[-1.08, 0.3, 0.64], [0.22, -1.76, -0.54], [0.5, -0.47, -1.37]]}]}, "ground_state": {"method": "r²SCAN", "program": "dft", "energy_above_hull_meV_per_atom": 0, "magnetic_order": "none"}, "run_times": {"this_property": ["HSE06 single point (20 atoms, 9 k-points): 12 s on 16 vCPUs (AMD EPYC).", "HSE06 DFPT permittivity and Born charges with their ground state (20 atoms, 9 k-points, further k-points of its own for the field's response): 42 s on 32 vCPUs (AMD EPYC).", "Together these used 26 vCPU-minutes."]}}